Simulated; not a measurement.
{"step": "Al(CH3CH(CH2)CH3)3I* → Al(CH3CH(CH2)CH3)2I* + CH3CH(CH2)CH3*", "abbreviations": {"CH3CH(CH2)CH3": "isobutyl, C4H9"}, "face": "γ-TiAl(110)", "about": "Part of a network of reactions for the thermal atomic layer deposition of TiAl on itself. The slab was cut from the crystal at rev-vdW-DF2's lattice (a = 2.808, c = 4.064 Å), and is 8.4 Å thick, with its lowest 57% of atoms held and Al outermost. Its indices are those of the usual four-atom cell, whose a is √2 times that one. In rev-vdW-DF2 it had the lowest surface energy, by only 1 to 3%, of 8 endings of 5 low-index faces that aren't polar, each in its smallest cell, at chemical potentials midway between those of the film's equilibria with its two neighbouring solids. In rev-vdW-DF2's tests of this slab with Cl, CO and an adatom, a finer k-mesh than the energies' moved an energy of adsorption by up to 0.02 eV (1.3%), a wider cell (where the site was the same) by 0.02 eV (1.4%), and more held layers by 0.09 eV (6.0%), where the percentages are of those energies' mean size. The film is taken to be this form of the crystal, though it may grow in another, or be amorphous. The clean slab has no moment in rev-vdW-DF2, but r²SCAN+rVV10 has a magnetic state that is 5 meV an atom lower, which isn't used.", "method": "Plane-wave PAW DFT in our DFT code. rev-vdW-DF2 made the structures and vibrations, from starts that learned potentials proposed, and r²SCAN+rVV10, optB88-vdW and RPBE are single points on those structures. optB88-vdW is close kin to rev-vdW-DF2, so their agreement shows little, and RPBE has no dispersion, so it binds large fragments too weakly. A star marks what is adsorbed. Each fragment is alone in its cell on a clean face, where a film that grows is crowded and rough. Energies are electronic, with no zero-point energy unless they say so. The slab is Al64Ti48, with its lowest 64 atoms held, in a cell of 1.83 nm² by 30 Å, with a dipole correction. Its k-mesh is 2×2 shifted for structures and 2×2 shifted for energies, which are extrapolated from a Gaussian smearing of 0.2 eV. Each energy had a search for lower electronic states. rev-vdW-DF2's also tested for a magnet, and the other methods have spin only where it found one. Wavenumbers are with the slab held still, so by the reduced mass the stretch of a bond to one of its atoms is too low, by up to about half where that atom is much the lighter. Reactants and products are each at their lowest found, and apart, from runs that aren't among those timed here. Atoms count as bonded within 1.22 times the sum of their covalent radii plus 0.1 Å, and hollows of different stacking aren't told apart.", "search": "The learned potential PET-MAD began 18 scans and 40 guesses with the bonds half made, and refined the lowest, which it also tried at 24 other places. Another learned potential climbed from 32 copies of the lowest tops. DFT tried 4 of the lowest paths, and a lower one may exist. Moves between sites and conformers are taken to be faster than the step. One calculator jumped between all these structures, which is the likely cause of any warning on its trajectory's energy.", "known_errors": ["Against 15 barriers of small molecules on Ru, Rh, Ir and NiAl, derived from measurements (three are those of functionals that match molecular beams, one of them RPBE), the mean absolute error was 0.41 eV (46% of the mean size) in rev-vdW-DF2, 0.50 (55%) in r²SCAN+rVV10, 0.35 (39%) in optB88-vdW and 0.16 (18%) in RPBE. On average rev-vdW-DF2 put the 7 from the gas 0.56 eV (77%) too low, the 5 splittings on the surface 0.29 eV (31%) too low and the 3 recombinations 0.28 eV (22%) too high. In rev-vdW-DF2, 29 differences between them of over 0.2 eV (0.87 on average) were 58% off, and 86% had the right sign. So rev-vdW-DF2 missed our pass mark (0.2 eV and 25%, with differences under 50% off and 85% right in sign). RPBE met it. Trends between faces are barely tested. No measured case had a halogen, a precursor or a large ligand, or was on Mo or a silicide.", "In all 26 whole reactions that were checked against tabulated enthalpies (of metal halides, carbonyls and RuO₄), all four methods put the way from the gaseous precursor to the film too far uphill, by a mean 1.6 to 1.9 eV a molecule (47% to 57% of the mean size). Their spread doesn't show this error, and how it's shared among the steps is unknown.", "A random 162 steps were searched again on PET-MAD alone, about three times as hard and from another seed. In rev-vdW-DF2 its top was over 0.1 eV lower (about 14% of a typical barrier) in 24, and that much higher in 11. Only 10 of the lower ones were converged saddles that lead to the products, and those were at most 0.5 eV lower.", "As a test of the program alone, VASP made r²SCAN+rVV10 single points on the same structures for 1099 steps of smaller fragments without spin. Its barriers differed from our DFT code's by a mean 0.004 eV (0.6% of their mean size), and by at most 0.03."], "outcome": "The top is a saddle that was converged on DFT's forces, with a negative curvature along its mode. DFT relaxations from its two sides gave the structures before and after it. Those could stop at 0.05 eV/Å, so either may be a shelf and no true minimum.", "top_above_the_reactants_eV": {"rev-vdW-DF2": 0.46, "r²SCAN+rVV10": 0.53, "optB88-vdW": 0.41, "RPBE": 0.58, "range": "0.17 eV, 34% of their mean size (0.12 eV without RPBE)"}, "reaction_energy_eV": {"rev-vdW-DF2": -0.29, "r²SCAN+rVV10": -0.34, "optB88-vdW": -0.16, "RPBE": -0.09, "range": "0.25 eV, 114% of their mean size (0.18 eV without RPBE)", "signs": "agree"}, "rates": {"about": "By transition-state theory, at kT/h over the highest in free energy of the top and the two sides, with no tunnelling, diffusion or count of equivalent paths. Where two fragments meet, a constant is per site, and is to be multiplied by both coverages. The adsorbate's atoms vibrate harmonically on a rigid slab, with imaginary modes and those under 50 cm⁻¹ raised to that, which understates the entropy of what is loosely bound.", "°C": [200, 300, 400], "forward": {"rev-vdW-DF2_zero_point_change_to_the_top_eV": 0.02, "rev-vdW-DF2_prefactor_over_the_top_at_300_°C_per_s": "2.3e+12", "log10_rate_constant_per_s": {"rev-vdW-DF2": [7.3, 8.2, 8.8], "r²SCAN+rVV10": [6.5, 7.5, 8.2], "optB88-vdW": [7.7, 8.6, 9.1], "RPBE": [5.9, 7.0, 7.8], "range": [1.8, 1.6, 1.3], "range_without_RPBE": [1.2, 1.1, 0.9]}}, "backward": {"rev-vdW-DF2_zero_point_change_to_the_top_eV": 0.03, "rev-vdW-DF2_prefactor_over_the_top_at_300_°C_per_s": "2.0e+12", "log10_rate_constant_per_s": {"rev-vdW-DF2": [4.1, 5.5, 6.5], "r²SCAN+rVV10": [2.8, 4.4, 5.6], "optB88-vdW": [5.9, 7.0, 7.8], "RPBE": [4.8, 6.1, 7.0], "range": [3.1, 2.6, 2.2], "range_without_RPBE": [3.1, 2.6, 2.2]}}}, "in_rev-vdW-DF2": {"apart": {"Al(CH3CH(CH2)CH3)3I*": "I to 1 Al", "Al(CH3CH(CH2)CH3)2I*": "Al to 3 Al and 1 Ti; C to 1 Al; I to 1 Al", "CH3CH(CH2)CH3*": "C to 1 Al"}, "along_the_path": {"before": {"eV_against_the_top_on_the_structures_mesh": -0.45, "parting_Al1–C15_Å": 2.04, "bonded": "I to 1 Al"}, "top": {"eV_against_the_top_on_the_structures_mesh": 0.0, "parting_Al1–C15_Å": 2.92, "bonded": "C to 1 Al; I to 1 Al"}, "after": {"eV_against_the_top_on_the_structures_mesh": -0.37, "parting_Al1–C15_Å": 4.02, "bonded": "Al to 1 Al; C to 1 Al; I to 1 Al"}}, "at_the_top": {"bonds_to_the_slab_Å": {"C15–Al(s)": [2.05], "I41–Al(s)": [3.25]}, "own_bonds_Å": {"Al1–C2": 1.97, "C2–C5": 1.54, "C5–C7": 1.53, "C5–C11": 1.53, "C15–C18": 1.54, "C18–C20": 1.53, "C18–C24": 1.53, "Al1–C28": 1.97, "C28–C31": 1.56, "C31–C33": 1.53, "C31–C37": 1.53, "Al1–I41": 2.62}, "bader_charge_e": -0.85, "bader_charges_e": {"Al1": 2.13, "C2": -0.69, "C5": 0.09, "C7": 0.01, "C11": 0.02, "C15": -0.63, "C18": 0.07, "C20": 0.03, "C24": 0.01, "C28": -0.7, "C31": 0.08, "C33": 0.02, "C37": 0.02, "I41": -0.73}, "work_function_eV": {"clean": 4.27, "with_it": 4.09}, "largest_move_of_a_slab_atom_Å": 0.32, "wavenumbers_cm-1": "25i 12 28 34 41 46 53 59 64 72 75 86 90 96 118 131 139 143 184 197 214 238 240 253 261 268 279 301 339 352 363 375 381 398 408 433 541 595 605 637 654 665 791 805 811 879 890 896 898 929 935 937 938 941 943 975 1000 1017 1050 1062 1096 1130 1143 1158 1160 1162 1164 1180 1187 1282 1293 1304 1305 1309 1310 1342 1345 1346 1360 1362 1364 1379 1384 1393 1428 1430 1432 1433 1436 1436 1444 1448 1448 1450 1452 1454 2729 2807 2833 2875 2886 2911 2913 2914 2921 2923 2924 2926 2929 2938 2971 2975 2979 2980 2985 2988 2988 2990 2996 3001 3004 3006 3006", "structure_Å": "Al1 0.00 0.00 4.23; C2 -1.44 -1.10 5.01; H3 -2.10 -0.38 5.53; H4 -0.97 -1.70 5.82; C5 -2.31 -2.05 4.14; H6 -2.65 -1.50 3.24; C7 -1.53 -3.28 3.66; H8 -2.19 -3.95 3.09; H9 -1.14 -3.85 4.52; H10 -0.68 -3.01 3.02; C11 -3.56 -2.49 4.90; H12 -4.21 -3.11 4.27; H13 -3.29 -3.07 5.80; H14 -4.16 -1.62 5.24; C15 -1.76 1.40 2.36; H16 -0.82 1.94 2.54; H17 -1.67 0.33 2.67; C18 -2.96 2.09 3.05; H19 -3.29 2.89 2.35; C20 -2.63 2.80 4.37; H21 -3.52 3.34 4.74; H22 -1.82 3.53 4.24; H23 -2.34 2.08 5.15; C24 -4.14 1.13 3.24; H25 -4.38 0.60 2.30; H26 -5.04 1.67 3.56; H27 -3.90 0.37 4.00; C28 0.82 1.68 4.85; H29 0.02 2.33 5.21; H30 1.42 1.43 5.74; C31 1.72 2.44 3.82; H32 1.54 2.04 2.80; C33 3.20 2.24 4.12; H34 3.48 1.18 4.13; H35 3.45 2.67 5.11; H36 3.83 2.74 3.37; C37 1.37 3.93 3.78; H38 2.02 4.47 3.07; H39 1.50 4.38 4.78; H40 0.33 4.10 3.47; I41 1.90 -1.41 3.11; Al(s) -1.87 1.29 0.32; Al(s) 2.69 -1.99 0.02"}}, "notes": ["Whatever has over nine atoms other than H is in a wider cell than the rest. Each energy is taken against its own cell's clean slab."], "run_times": ["a search for a fragment's poses with the learned potential PET-MAD (153 atoms): 2,111 s on 16 vCPUs (Intel Xeon).", "a search for a step's saddles with the learned potential PET-MAD (153 atoms): 6,966 s on 16 vCPUs (Intel Xeon).", "rev-vdW-DF2 search for a saddle and its ends in our DFT code, with the learned potential PET-MAD choosing the steps (153 atoms): 6,079 s on 16 vCPUs (Intel Xeon).", "rev-vdW-DF2 relaxation of a slab in our DFT code (112 atoms): 58 s on 16 vCPUs (AMD EPYC).", "rev-vdW-DF2 single point on a slab in our DFT code, with a search for lower electronic states, 3 runs (112 to 153 atoms): 33 to 612 s each on 16 vCPUs (AMD EPYC).", "r²SCAN+rVV10 single point on a slab in our DFT code, with a search for lower electronic states, 2 runs (112 to 153 atoms): 129 to 203 s each on 16 vCPUs (AMD EPYC, Intel Xeon).", "optB88-vdW single point on a slab in our DFT code, with a search for lower electronic states, 2 runs (112 to 153 atoms): 51 to 84 s each on 16 vCPUs (AMD EPYC, Intel Xeon).", "RPBE single point on a slab in our DFT code, with a search for lower electronic states, 2 runs (112 to 153 atoms): 94 s each on 16 vCPUs (Intel Xeon).", "searches for saddles and their ends with a learned potential, and not DFT (153 atoms): 20 s on one shared H100.", "rev-vdW-DF2 force constants of an adsorbate by finite differences in our DFT code, 7 runs (153 atoms): 998 to 3,281 s each on 16 vCPUs (AMD EPYC, Intel Xeon)."]}